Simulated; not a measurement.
{"formula": "Be2GeSiAs4", "space_group": "I-4", "property": "point defect", "of": {"defect": "Be vacancy", "site": ["Be", "2a", 0, 0, 0]}, "method": {"name": "r²SCAN supercell at one k-point, searched from several starting structures in PBEsol, corrected for its size, and set against HSE06's band edges", "program": "VASP 6.6.1, with our DFT code for the band edges and the permittivity, and pydefect 0.10.1 for the correction", "known_error": "This sort of defect wasn't checked systematically, but donors' levels deeper than 0.1 eV were 0.4 eV from measured ones on average, and anion vacancies' 0.6 eV; formation energies were 0.5 eV off for Schottky and Frenkel pairs, nearly all in halides, and a like calculation of neutral oxygen vacancies was 0.8 eV off."}, "notes": ["At a charge of 0 or above, the vacancy's holes can bond the anions around it in many ways. So further starting structures brought those anions together, or moved one towards the empty site. The most promising new structures, if any, were also relaxed in r²SCAN, and count where it finds them clearly lower. A still lower one isn't ruled out.", "Only the nearest neighbours are listed, so longer bonds may be left out."], "caution": "Some of these results are doubtful; see the notes after them.", "structure": {"cell": {"a": 5.367, "c": 10.745}, "sites": [["Be", "2a", 0, 0, 0], ["Be", "2c", 0, 0.5, 0.25], ["Ge", "2b", 0, 0, 0.5], ["Si", "2d", 0, 0.5, 0.75], ["As", "8g", 0.2274, 0.2441, 0.1273]], "relaxed_in": "r²SCAN", "starting_structure": "a calculated one from the Open Quantum Materials Database"}, "values": {"host_band_gap_eV": 1.26, "stable_charges": [0, -1, -2], "further_charges_may_be_stable": true, "transition_levels": [{"charges": "0/-1", "above_valence_band_eV": null, "below_conduction_band_eV": null}, {"charges": "-1/-2", "above_valence_band_eV": 0.72, "below_conduction_band_eV": 0.53}], "formation_energy_with_fermi_level_at_valence_band_top_eV": {"+2": 2.73, "0": null, "-1": 2.37, "-2": 3.09}, "formation_energy_with_fermi_level_in_mid_gap_eV": 1.74, "growth_for_these_energies": {"favours_the_defect": "most", "chemical_potentials_from_elements_at_0_K_eV": {"Be": -0.79}, "in_equilibrium_with": ["solid BeGeAs₂ from the Materials Project", "solid GeAs₂ from the Materials Project"]}, "opposite_growth": {"chemical_potentials_from_elements_at_0_K_eV": {"Be": 0.0}, "in_equilibrium_with": ["elemental Be"], "adds_to_formation_energy_eV": 0.78}, "unpaired_electrons": {"-1": 1, "-2": 0}, "capture_of_a_carrier": {"charge_before": -2, "captures": "hole", "zero_phonon_line_eV": 0.72, "relaxation_energy_eV": 0.1, "mean_phonon_energy_meV": 33, "huang_rhys_factor": 3.0, "classical_barrier_to_nonradiative_capture_eV": 0.98, "emission_peak_if_radiative_eV": 0.62, "emission_width_at_300_K_eV": 0.18}}, "ground_state": {"method": "r²SCAN", "program": "our DFT code", "energy_above_hull_meV_per_atom": 0, "magnetic_order": "none"}, "notes_on_the_results": {"notes": ["Charges from +4 to −2 were calculated, in a supercell of 48 atoms whose images lie 10.0 Å apart. There, at one mean-value k-point, away from Γ, VASP relaxed 34 defect structures with PBEsol, and then, with r²SCAN, the best at each charge that the defect held. A relaxation stops, often at its first step in the second functional, once it is predicted to gain under 4 meV more in the first or 8 meV in the second, and that gain is counted. One that runs out of steps may have up to 50 meV left. The size correction (after Kumagai and Oba) uses a static permittivity of 11.3 to 11.6 by axis. Of two sites it is on the one that is lowest at a charge of −2, by 0.01 eV in PBEsol. Its other charges were started only there, and on another site its levels may differ.", "Aligned by the mean electrostatic potential, HSE06's valence-band top lies 0.21 eV below r²SCAN's, and its conduction-band bottom 0.17 eV above r²SCAN's, whose gap is 0.87 eV with the supercell's settings. Unless it is said below, a deep level stays put while those edges move, so its depth changes by that edge's shift.", "The level (0/−1) isn't given: a further hole may well be held like the one before it, but this method can't show how deeply. It isn't known whether the defect can turn positive.", "At a charge of −2, its 4 nearest As (at first 2.25 Å away) move about 0.1 Å inwards. At a charge of −1, with one unpaired electron and 52% of the atoms' spin on two As, its 4 nearest As (at first 2.25 Å away) move about 0.1 Å inwards.", "At a charge of +2 it or the atoms near it can rearrange, but the best such structure that was found misses being stable by 0.41 eV where it comes nearest: one As atom nearby moves 2.0 Å, into the empty site, and then has 3 As at 2.47 Å.", "At a charge of −2 the defect can capture a hole from the valence-band top, which frees 0.72 eV. The atoms then move, by 1.5 amu^½ Å in mass-weighted distance, and give 0.10 eV to phonons, so the emission peaks at 0.62 eV. By the forces that set off that motion, the phonons' mean energy is 33 meV, and so the Huang–Rhys factor is 3.0. That makes the band 0.13 eV wide at half its height in the cold, and 0.18 eV at 300 K. The two states' parabolas cross 0.98 eV up, which is the classical barrier to capture without light. Any error in HSE06's gap passes into these energies. Stiff modes rule the phonons' mean energy, so the Huang–Rhys factor is a lower bound. In our tests in GaN, this method's emission peaks were 0.15 to 0.9 eV too low.", "These further numbers aren't settled. By r²SCAN's own states, at +4, +3, +2, +1, 0, −1 and −2, (0/−1) lies 0.02 eV inside the valence band. A carrier in a wide orbital is counted from its band edge there, and moves with it from r²SCAN to HSE06. The energy of so spread a hole depends on the cell. At its one k-point, the perfect crystal's highest filled level lies 0.57 eV below the valence-band top.", "These numbers aren't settled, and are only for information. With the Fermi level at the valence-band top, the formation energy came out at 2.33 eV or less at a charge of 0. A bound isn't a run's energy, but that of the next charge with a weakly bound carrier added.", "With the Fermi level at the valence-band top, the formation energy is 3.82 eV at a charge of +4, 3.17 eV at +3 and 2.76 eV at +1. By these runs those charges are never stable, and in a larger cell the defect may not keep them.", "The remaining notes are on the crystal's structure and ground state.", "At its size, the gap in r²SCAN is typically 20 to 40% too narrow, by our tests, and can be under half the real one."]}, "run_times": {"this_property": ["Our DFT code, r²SCAN single point (8 atoms, 75 k-points): 5 s on 4 vCPUs (AMD EPYC).", "Our DFT code, HSE06 single point with band energies (8 atoms, 5×5×5 k-mesh, bands at 2 k-points): 59 s on 16 vCPUs (AMD EPYC).", "Our DFT code, r²SCAN single point with band energies (8 atoms, 128 k-points, bands at 4 k-points): 10 s on 4 vCPUs (AMD EPYC).", "Our DFT code, r²SCAN DFPT Γ-point phonons, permittivity and Born charges with their ground state (8 atoms, 128 k-points, 432-point k-mesh for the density and further k-points of its own for the field's response): 75 s on 16 vCPUs (AMD EPYC).", "pydefect, finite-size charge corrections, 37 runs: 2 to 3 s each on 4 vCPUs (AMD EPYC), summing to 76 s.", "Its runs, timed or not, include those on the perfect crystal, and any on an element, but not those behind its hull of competing phases."]}}